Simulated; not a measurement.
{"formula": "Co3Ni3Ir", "space_group": "P6_3/m", "property": "Bader charges", "method": {"name": "r²SCAN, with Bader's analysis of the density", "program": "our DFT code", "known_error": "In our tests on over 100 crystals, our DFT code's and VASP's mean charges of an element differed by 0.01 e in the median, and by about 0.3 e at most, in perchlorates, where our DFT code's match a calculation with all the electrons."}, "notes": ["A Bader charge is not an oxidation state: in a salt it's usually smaller, and in an alloy it also counts how the atoms share the space.", "Our own script averages the atoms' charges, and gives any maximum of the density on a bond between two like atoms of a non-metal or metalloid to those atoms.", "Electrons between the atoms, as in an electride, count as an atom's unless the density has a maximum there.", "The values leave out spin–orbit coupling.", "The remaining notes are on the crystal's structure and ground state.", "r²SCAN puts the magnetic metals Cr, Fe and Co too low in energy beside many of their compounds, so one that has been made can seem unstable, most of all where that element is among its competing phases.", "The magnetic orders were compared without spin–orbit coupling, which is strong on Ir, and can change which is lowest.", "r²SCAN can give a metal moments that are too large, or that the real one lacks, and can choose the wrong order."], "values": {"mean_charges_e": {"Co": 0.29, "Ni": -0.03, "Ir": -0.77}, "mean_basin_volumes_Å3": {"Co": 10.1, "Ni": 10.8, "Ir": 16.4}}, "structure": {"cell": {"a": 6.677, "c": 4.098}, "sites": [["Co", "6h", 0.4717, 0.0938, 0.25], ["Ni", "6h", 0.0424, 0.812, 0.25], ["Ir", "2c", "1/3", "2/3", 0.25]], "relaxed_in": "r²SCAN", "starting_structure": "a calculated one from the Alexandria database"}, "ground_state": {"method": "r²SCAN", "program": "our DFT code", "energy_above_hull_meV_per_atom": 30, "magnetic_order": "ferromagnetic"}, "run_times": {"this_property": ["Our DFT code, r²SCAN single point with Bader charges (14 atoms, 768 k-points, spin-polarised): 34 s on 16 vCPUs (AMD EPYC)."]}}